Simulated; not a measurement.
{"formula": "KHg2F8", "space_group": "C2/m", "property": "relaxed structure and formation energy", "method": {"name": "r²SCAN+rVV10", "program": "our DFT code", "known_error": "On layered crystals in our tests, it missed measured formation enthalpies by 0.08 eV per atom and volumes by 1.9% on average; but in 131 F-rich crystals, r²SCAN+rVV10, mostly without a U, made every volume smaller than the measured one, by 6% on average. Its competing phases and elements may have used any of our builds. Put on one zero, their energies agreed within 0.13 meV per atom in nine of ten, but about one magnetic run in fifty ended in another state."}, "notes": ["The values with spin–orbit coupling rest on a further run, with no atom moved and the spins started along c. All the others leave it out. In our tests on six compounds, our DFT code and VASP differed by 0.01 eV per atom on average in the coupling's effect on the formation energy.", "The hull is built from a list of measured and predicted phases of these elements, in the same method. Most of those were relaxed by a learned potential and then loosely by DFT, which in a few left the potential's cell as it was.", "A label such as F1 counts that element's sites, in the structure's order.", "The formation energy is relative to bcc K, solid Hg and F₂ molecules.", "Its gap is called direct or indirect in the zone of the magnetic cell, which is twice as large as the crystal's primitive cell and folds its bands.", "r²SCAN+rVV10 can choose the wrong magnetic order, or give one to a crystal that really has none."], "caution": "Some of these results are doubtful; see the notes after them.", "values": {"formation_energy_eV_per_atom": -1.513, "energy_above_hull_meV_per_atom": 63, "cohesive_energy_eV_per_atom": 2.38, "band_gap_eV": 0.11, "gap_is_direct": false, "least_direct_gap_eV": 0.13, "density_g_per_cm3": 5.32, "volume_Å3_per_atom": 16.8, "magnetic_order": "antiferromagnetic", "kind_of_order_is_decided_in_this_method": true, "net_moment_μB_per_formula_unit": 0.0, "formation_energy_with_spin_orbit_eV_per_atom": -1.532, "band_gap_with_spin_orbit_eV": 0.1, "dimensions_of_bonding": 2, "is_polar": false, "nearest_neighbours_Å": {"Hg–F": 1.96, "K–F": 2.56}, "neighbours": {"K": "6 F (2 at 2.56 and 4 at 2.61 Å) [KF₆ octahedron, angles 81 to 99°; 2 more F at 3.13 Å]", "Hg": "6 F (4 at 1.96 to 2.02 and 2 at 2.59 to 2.70 Å) [HgF₄ square]", "F1": "1 Hg at 1.97 Å and 1 K at 2.56 Å", "F2": "3 Hg (1 at 2.02, 1 at 2.59 and 1 at 2.70 Å)", "F3": "1 Hg at 1.96 Å and 1 K at 2.61 Å"}, "shortest_distances_of_other_pairs_Å": {"Hg–Hg": 3.6, "K–Hg": 3.94}, "lowest_mixture_of_other_formulas": [{"formula": "KHgF4", "space_group": "I4/mcm", "share_of_atoms": 0.545, "formation_energy_eV_per_atom": -1.967, "structure_is_by_analogy": true}, {"formula": "HgF4", "space_group": "P2_1/c", "share_of_atoms": 0.455, "formation_energy_eV_per_atom": -1.107, "structure_is_from": "our own calculations"}], "energy_above_that_mixture_meV_per_atom": 63}, "structure": {"cell": {"a": 9.424, "b": 7.899, "c": 5.099, "beta": 103.2}, "sites": [["K", "2a", 0, 0, 0], ["Hg", "4i", 0.352, 0, 0.7054], ["F", "4i", 0.137, 0, 0.6205], ["F", "4i", 0.4281, 0, 0.2268], ["F", "8j", 0.1456, 0.2521, 0.2655]], "relaxed_in": "r²SCAN+rVV10", "before_relaxation": {"source": "a calculated one from the Alexandria database", "space_group": "C2/m", "cell": {"a": 10.813, "b": 7.898, "c": 5.199, "beta": 96.25}, "sites": [["K", "2a", 0, 0, 0], ["Hg", "4i", 0.3683, 0, 0.7293], ["F", "4i", 0.1813, 0, 0.7029], ["F", "4i", 0.4402, 0, 0.2397], ["F", "8j", 0.1311, 0.2454, 0.2647]]}}, "notes_on_the_results": {"notes": ["DFT reaches this structure both by itself and after a learned potential has taken the relaxation's first steps. No distortion of lower symmetry was looked for, except any that an order of spins or orbitals brings, so the crystal may be unstable against one.", "The crystal's relaxation moved far from the starting structure.", "Through its 6 F, Hg shares edges with 2 Hg, and corners with 2 Hg (Hg–F–Hg 149°). That count leaves out K.", "The strongest bonds, judged by their lengths, form layers, and the shortest contact between those is F–F at 2.59 Å.", "Another structure of this formula, one built by analogy with a form of KCe₂F₈, in space group P-1, lies 60 meV per atom below the crystal. That structure has a formation energy of −1.573 eV per atom and 14.4 Å³ per atom, and is listed with 11 atoms in its primitive cell. On its own mesh of k-points, that structure's gap is zero in r²SCAN+rVV10 (a full calculation may find another magnetic order, and a gap that differs by about 1 eV).", "Spin–orbit coupling changes the gap by at most a third, and on average narrows the direct gaps by under a third of the least one, so the bands are taken not to be inverted by it.", "In r²SCAN+rVV10, a gap as narrow as this crystal's is often half the real one, or less."]}, "run_times": {"relaxation_and_ground_state": ["The learned potential PET-MAD, first guess at the structure, which DFT may not use (11 atoms): 10 s on 4 vCPUs (AMD EPYC).", "Our DFT code, r²SCAN+rVV10 single point, 3 runs (11 atoms): from 12 s (105 k-points, light settings) to 18 s (48 k-points, spin-polarised) on 4 vCPUs (Intel Xeon), summing to 48 s.", "Our DFT code, r²SCAN+rVV10 single point, 23 runs (spin-polarised, light settings): from 5 s (11 atoms, 96 k-points) to 24 s (44 atoms, 32 k-points) on 16 vCPUs, summing to 4.5 min.", "Our DFT code, r²SCAN+rVV10 relaxation, 8 runs (spin-polarised): from 9 s (11 atoms, 90 k-points, 2 steps) to 91 s (22 atoms, 240 k-points, 6 steps) on 16 vCPUs (Intel Xeon), summing to 5.1 min.", "Our DFT code, r²SCAN+rVV10 single point with band energies, 4 runs (22 atoms, spin-polarised): from 9 s (36 k-points, bands at 12 k-points) to 76 s (240 k-points, bands at 138 k-points) on 16 vCPUs, summing to 2.9 min.", "Our DFT code, r²SCAN+rVV10+SOC single point with band energies, 2 runs (22 atoms, 36 k-points): 53 s (bands at 12 k-points) and 88 s (with a search for the band edges over many further k-points) on 16 vCPUs (Intel Xeon).", "Together these used 4.0 vCPU-hours."]}}